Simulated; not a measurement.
{"formula": "BaNi2Al5", "space_group": "Immm", "property": "Bader charges", "method": {"name": "r²SCAN, with Bader's analysis of the density", "program": "our DFT code", "known_error": "In our tests on over 100 crystals, our DFT code's and VASP's mean charges of an element differed by 0.01 e in the median, and by about 0.3 e at most, in perchlorates, where our DFT code's match a calculation with all the electrons."}, "notes": ["Sites are numbered by element in the order of the structure's list, and are given only where an element's atoms differ by 0.05 e or more.", "A Bader charge is not an oxidation state: in a salt it's usually smaller, and in an alloy it also counts how the atoms share the space.", "Our own script averages the atoms' charges, and gives any maximum of the density on a bond between two like atoms of a non-metal or metalloid to those atoms.", "Electrons between the atoms, as in an electride, count as an atom's unless the density has a maximum there."], "values": {"mean_charges_e": {"Ba": 1.13, "Ni": -3.37, "Al": 1.12}, "charges_of_unlike_sites_e": {"Al1": 1.28, "Al2": 1.08}, "mean_basin_volumes_Å3": {"Ba": 25.4, "Ni": 29.2, "Al": 12.5}}, "structure": {"cell": {"a": 4.055, "b": 7.091, "c": 10.188}, "sites": [["Ba", "2a", 0, 0, 0], ["Ni", "4j", 0.5, 0, 0.2753], ["Al", "2d", 0.5, 0, 0.5], ["Al", "8l", 0, 0.1869, 0.3298]], "relaxed_in": "r²SCAN", "starting_structure": "a calculated one from the Alexandria database"}, "ground_state": {"method": "r²SCAN", "program": "our DFT code", "energy_above_hull_meV_per_atom": 30, "magnetic_order": "none"}, "run_times": {"this_property": ["Our DFT code, r²SCAN single point with Bader charges (8 atoms, 576 k-points): 27 s on 4 vCPUs (AMD EPYC)."]}}